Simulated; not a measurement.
{"formula": "Sr2PdZn7", "space_group": "P-4m2", "property": "orbital make-up of the electronic states", "method": {"name": "r²SCAN, with Löwdin's projections of the states", "program": "our DFT code", "known_error": "In our tests on 61 crystals, our DFT code and VASP agreed within 0.05 eV on a centre and 1 point on a share nine times in ten, but another choice of orbitals often changes a share by 10 to 60% of itself, and typically moves a centre by 0.1 eV, or by 0.3 for an early metal's d and 0.7 for a metal's p."}, "notes": ["Our DFT code projects the states on free atoms' orbitals, made orthogonal by Löwdin's method, and our own script averages over energy, so counts and shares are approximate.", "A shell's centre is the mean energy of the middle 80% of its filled states, over all its element's atoms, and its marks are the means around their 10% and 90% points. Its count includes its share of the bonds, so a formally empty shell has one too.", "In our tests against measurement (in arXiv:1505.05245 and arXiv:2007.11150), r²SCAN put the d states of Zn and Cd 1.6 to 3.2 eV too high.", "Energies are from the Fermi level, and states are counted down to −12 eV, or −17 for Zn 3d. A shell may have gaps between its marks, so its centre is a mean and needn't be a level. Weight in a distant band can pull a mark far out, and the centre too.", "Densities of states are of both spins, and are converged to about 5%, except beside narrow peaks and in dips. Those at the Fermi level are averaged over about 0.1 eV, so beside a steep edge they take in its tail.", "The empty d shell of Sr is projected on for the shares, and not for the counts.", "The d shell of Sr is wide enough to take in part of the neighbours' states, so its weight at the Fermi level can be too high."], "caution": "Some of these results are doubtful; see the notes after them.", "structure": {"cell": {"a": 4.351, "c": 10.531}, "sites": [["Sr", "2g", 0, 0.5, 0.2467], ["Pd", "1a", 0, 0, 0], ["Zn", "1b", 0.5, 0.5, 0], ["Zn", "1c", 0.5, 0.5, 0.5], ["Zn", "1d", 0, 0, 0.5], ["Zn", "2g", 0, 0.5, 0.6273], ["Zn", "2g", 0, 0.5, 0.8737]], "relaxed_in": "r²SCAN", "starting_structure": "a calculated one from the Alexandria database"}, "values": {"filled_shells": {"Pd 4d": {"electrons_per_atom": 9.7, "centre_eV": -2.95, "lower_mark_eV": -4.3, "upper_mark_eV": -1.9}, "Zn 3d": {"electrons_per_atom": 10.0, "centre_eV": -7.39, "lower_mark_eV": -7.8, "upper_mark_eV": -6.9}}, "states_at_the_fermi_level_per_eV_per_atom": 0.48, "mean_states_per_eV_per_atom_in_ranges_from_the_fermi_level": {"−1.5 to 0 eV": 0.42, "−0.3 to 0 eV": 0.47, "0 to 0.3 eV": 0.46, "0 to 1.5 eV": 0.41}, "shares_at_the_fermi_level_percent": {"Sr 4d": 34, "Pd 4d": 4, "Zn 3d": 1, "the rest": 61}, "states_at_the_fermi_level_per_eV_per_atom_of_its_element": {"Sr 4d": 0.83, "Pd 4d": 0.17, "Zn 3d": 0.007}}, "ground_state": {"method": "r²SCAN", "program": "our DFT code", "energy_above_hull_meV_per_atom": 40, "magnetic_order": "none"}, "notes_on_the_results": {"notes": ["Within 1.5 eV of the Fermi level the density of states, per eV and atom and averaged over about 0.1 eV, is highest (0.48) at the Fermi level. Within 1.5 eV of the Fermi level it is lowest (0.27) at the lower end of that range.", "The rest of the states lies in shells that aren't named, such as most elements' outer s, or in no orbital, as between the atoms. At the Fermi level it is so large that the named shells are a poor description. Most metals' empty p shells aren't projected on, so their neighbours' counts and shares take in part of that weight."]}, "run_times": {"this_property": ["Our DFT code, r²SCAN single point with density of states, 2 runs (10 atoms, 256 k-points, 1,575-point k-mesh for the density of states): 25 to 33 s each on 16 vCPUs (AMD EPYC).", "Of these, the runs added for the analysis of the shells (methods run: r²SCAN) used 8.8 vCPU-minutes.", "Of these, the runs added for the analysis of the Fermi level (methods run: r²SCAN) used 6.7 vCPU-minutes.", "A calculation may also rest on runs that weren't added for it."]}}